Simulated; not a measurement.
{"formula": "Dy2CdGe2", "space_group": "P4/mbm", "property": "Seebeck coefficient against doping and temperature", "of": {"carriers": "holes"}, "method": {"name": "Boltzmann equation at a constant relaxation time, on HSE06's bands without spin–orbit coupling, as our own script fitted them to its levels and r²SCAN's", "program": "Our DFT code and BoltzTraP2 26.3.1", "known_error": "In our tests on five undoped semimetals at 300 K, it had the wrong sign in two, and missed the measured coefficients by 8 to 79 μV/K, while it gave another, Fe₂VAl, a false gap of about 1 eV. In later tests with our DFT code on ScAs and WSi₂, whose bands overlap by over 1 eV, it had the right signs, and missed their small coefficients by up to 7 μV/K. Our only test on a doped crystal whose bands overlap by over 0.1 eV in r²SCAN was Cu₃SbSe₄, which is really a semiconductor, and there it missed measured coefficients by up to 370 μV/K. Those tests were with spin–orbit coupling."}, "notes": ["Each mass is that of one parabolic band with as many holes and the same conductivity or Seebeck coefficient. Those are of the holes alone, and count the undoped crystal's own among them.", "The values without an axis are for grains of all orientations side by side.", "While one sign of carrier conducts, the coefficient depends on how the relaxation time changes with energy, and not on its length. The second set of values has scattering in proportion to the density of states, which in doped crystals missed measurements by more, nearly always falling short, and sometimes had the wrong sign. Among undoped semimetals it had the measured sign in CoSi, NbP, NbAs, TaAs and ScAs, but on r²SCAN's bands not in Fe₂VAl.", "Doping only moves the Fermi level in the static crystal's bands, which is crude at 10²¹ per cm³. Phonon drag and polarons are left out, and whether the crystal can be so doped or so heated isn't calculated.", "The remaining notes are on the crystal's structure and ground state.", "Dy is calculated as trivalent, with its 4f electrons held in the core, so their moment and levels are left out. Its PAW file is pslibrary's, regenerated with an added f projector that was set by agreement with VASP."], "caution": "Some of these results are doubtful; see the notes after them.", "structure": {"cell": {"a": 7.285, "c": 4.167}, "sites": [["Dy", "4g", 0.1789, 0.6789, 0], ["Cd", "2b", 0, 0, 0.5], ["Ge", "4h", 0.3792, 0.8792, 0.5]], "relaxed_in": "r²SCAN", "starting_structure": "a calculated one from the Materials Project"}, "values": {"net_doping_per_cm3": [1e+18, 1e+19, 1e+20, 1e+21], "seebeck_coefficient_microvolt_per_K": {"300 K": [0, 0, 0, 0], "600 K": [1, 1, 1, 2], "900 K": [4, 4, 4, 6]}, "seebeck_coefficient_with_scattering_by_density_of_states_microvolt_per_K": {"300 K": [0, 0, 0, 0], "600 K": [-1, -1, -1, 0], "900 K": [0, 0, 0, 1]}, "seebeck_coefficient_by_axis_microvolt_per_K": {"a": {"300 K": [6, 6, 6, 6], "600 K": [13, 13, 13, 15], "900 K": [22, 22, 22, 25]}, "c": {"300 K": [-8, -8, -9, -9], "600 K": [-15, -15, -15, -18], "900 K": [-19, -19, -20, -24]}}, "conductivity_over_relaxation_time_1e18_per_ohm_m_s": {"300 K": [200, 200, 200, 200], "600 K": [200, 200, 200, 200], "900 K": [200, 200, 200, 200]}, "conductivity_over_relaxation_time_by_axis_1e18_per_ohm_m_s": {"a": {"300 K": [170, 170, 170, 180], "600 K": [170, 170, 170, 180], "900 K": [170, 170, 170, 190]}, "c": {"300 K": [260, 260, 260, 230], "600 K": [260, 260, 260, 230], "900 K": [250, 250, 250, 230]}}, "undoped_seebeck_coefficient_microvolt_per_K": {"300 K": 0, "600 K": 1, "900 K": 4}, "undoped_seebeck_coefficient_with_scattering_by_density_of_states_microvolt_per_K": {"300 K": 0, "600 K": -1, "900 K": 0}, "undoped_seebeck_coefficient_by_axis_microvolt_per_K": {"a": {"300 K": 6, "600 K": 13, "900 K": 22}, "c": {"300 K": -8, "600 K": -15, "900 K": -19}}, "undoped_conductivity_over_relaxation_time_1e18_per_ohm_m_s": {"300 K": 200, "600 K": 200, "900 K": 200}, "undoped_conductivity_over_relaxation_time_by_axis_1e18_per_ohm_m_s": {"a": {"300 K": 170, "600 K": 170, "900 K": 170}, "c": {"300 K": 260, "600 K": 260, "900 K": 250}}, "undoped_carriers_of_each_sign_per_cm3": {"300 K": 1.3e+21, "600 K": 1.3e+21, "900 K": 1.4e+21}, "fermi_level_below_the_valence_band_top_eV": {"300 K": [1.05, 1.05, 1.06, 1.14], "600 K": [1.05, 1.05, 1.06, 1.14], "900 K": [1.05, 1.05, 1.06, 1.14]}, "conductivity_mass_in_electron_masses": {"300 K": [0.31, 0.31, 0.31, 0.36], "600 K": [0.31, 0.31, 0.32, 0.37], "900 K": [0.33, 0.33, 0.33, 0.38]}, "seebeck_mass_in_electron_masses": {"300 K": [0.52, 0.52, 0.53, 0.6], "600 K": [0.56, 0.56, 0.57, 0.66], "900 K": [0.61, 0.61, 0.61, 0.7]}, "highest_power_factor_over_relaxation_time_1e10_W_per_m_K2_s": {"300 K": 0.0057, "600 K": 0.079, "900 K": 0.73}, "doping_at_that_power_factor_per_cm3": {"300 K": 7e+20, "600 K": 1e+21, "900 K": 1e+21}, "seebeck_coefficient_at_that_power_factor_microvolt_per_K": {"300 K": 1, "600 K": 2, "900 K": 6}, "overlap_of_these_bands_eV": 1.45}, "ground_state": {"method": "r²SCAN", "program": "our DFT code", "energy_above_hull_meV_per_atom": 0, "magnetic_order_without_4f_moments": "none"}, "notes_on_the_results": {"notes": ["The bands are r²SCAN's, corrected by a fit to HSE06's own levels at 51 k-points. Near the edges the fit misses a point that is left out of it by about 8 meV, on average.", "The bands have an overlap of 1.45 eV, against an overlap of 1.32 eV in r²SCAN. A narrow gap or an overlap can change much with the method, and these results with it. The 4f electrons of Dy are held in the core. That leaves out their moments, which would scatter the carriers, and their levels, which may lie in the gap and trap them.", "Within 0.3 eV of their top, the valence bands have maxima at Z (one valley). Valleys with a barrier of under 15 meV between them count as one.", "These bands leave out spin–orbit coupling, which our DFT code can't give with the PAW files that we made to hold 4f in the core. It would change the coefficient wherever it splits or moves a band's edge. In VASP's r²SCAN, the bands have an overlap of 1.30 eV with it, and an overlap of 1.29 eV without.", "BoltzTraP2 interpolated the bands from 697 k-points that symmetry leaves distinct, and misses further points in and around the overlap by about 5 meV.", "If the real crystal has a gap, even HSE06 may leave it too narrow or closed, since the structure was relaxed without one, which can move the bonds that set it.", "The undoped crystal's own electrons and holes change the coefficient by 10 μV/K or more up to 10²¹ per cm³ at 300 K, up to 10²¹ at 600 K and up to 10²¹ at 900 K, and the second set's often at heavier doping and lower temperature too. Those values hang on the overlap, and on giving electrons and holes the same relaxation time.", "The undoped values hang on the overlap, and the coefficient above all on the assumption that electrons and holes have the same relaxation time. At 600 K the two sets disagree even in its sign, so the bands alone don't settle it.", "The highest power factor is sought among the dopings of 10¹⁷ to 10²¹ per cm³ that give the coefficient the carriers' own sign, and leave the Fermi level within 0.5 eV of the overlap. At 600 and 900 K it is still rising at one of those limits. At 300, 600 and 900 K its coefficient is under 100 μV/K in size, so the carriers' own conduction of heat would leave a poor thermoelectric."]}, "run_times": {"this_property": ["Our DFT code, r²SCAN single point with band energies, 4 runs (10 atoms, 224 k-points): from 21 s (bands at 9 k-points) to 37 s (bands at 52 k-points) on 4 vCPUs (Intel Xeon), summing to 1.8 min.", "Our DFT code, r²SCAN single point with band energies, 6 runs (10 atoms, 224 k-points): from 9 s (bands at 101 k-points) to 21 s (bands at 126 k-points) on 16 vCPUs (Intel Xeon), summing to 97 s.", "Gaussian-process model of a hybrid's correction to the bands, 4 runs: 1 to 2 s each on 4 vCPUs (AMD EPYC), summing to 7 s.", "Our DFT code, HSE06 single point with band energies, 3 runs (10 atoms, 45 k-points, light settings): from 2.9 min (bands at 12 k-points) to 4.5 min (bands at 18 k-points) on 16 vCPUs (Intel Xeon), summing to 11 min.", "BoltzTraP2, band interpolation and Boltzmann transport (10 atoms, 13 bands, 697 irreducible k-points): 25 s on 4 vCPUs (AMD EPYC).", "BoltzTraP2, band interpolation and search for valleys (10 atoms, 13 bands, 697 irreducible k-points): 16 s on 4 vCPUs (AMD EPYC).", "Together these used 3.6 vCPU-hours."]}}